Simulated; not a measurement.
{"formula": "CsHf2Br9", "space_group": "P2/c", "property": "dielectric response", "method": {"name": "r²SCAN perturbation theory for the field, and r²SCAN+rVV10 finite displacements for the vibrations, at 0 K", "program": "dft", "known_error": "In our tests against measurements, in r²SCAN, electronic permittivities under 5, in transition metals' compounds, were typically 10% off (4 crystals), and static ones under 20 were 4% off (85, mostly measured at room temperature)."}, "notes": ["The indices and the reflectance, at normal incidence, hold well below the gap and above the vibrations, and the polarisability is by Clausius and Mossotti's relation. A single permittivity is a mean over directions, and the single index and the reflectance follow from the mean electronic permittivity. The principal indices are listed lowest first, and the birefringence is their spread.", "Tensors have x along a and y in the plane of a and b, and a Born tensor is that of the atom at its site's listed position, with a row for each direction of the field. An element's sites are numbered in the structure's order.", "The listed frequencies are harmonic, at Γ and transverse, with each degenerate set given once. Stability away from Γ wasn't calculated.", "The values leave out spin–orbit coupling.", "The remaining notes are on the crystal's structure and ground state.", "The gap of a halide in r²SCAN+rVV10 is typically 25 to 35% too narrow, by our tests."], "values": {"static_permittivity": 6.1, "electronic_permittivity": 3.53, "ionic_permittivity": 2.57, "refractive_index": 1.88, "principal_refractive_indices": [1.86, 1.868, 1.911], "birefringence": 0.051, "reflectance_below_the_gap": 0.093, "electronic_polarisability_Å3_per_formula_unit": 43.3, "static_permittivity_tensor": [[6.87, 0, 0.69], [0, 5.13, 0], [0.69, 0, 6.31]], "electronic_permittivity_tensor": [[3.55, 0, 0.08], [0, 3.46, 0], [0.08, 0, 3.59]], "born_charges_e": [{"site": "Cs", "mean": 1.44, "tensor": [[1.56, 0, -0.06], [0, 1.27, 0], [0.1, 0, 1.48]]}, {"site": "Hf", "mean": 4.05, "tensor": [[4.13, 0.05, 0.33], [0.05, 3.8, -0.02], [0.24, 0.02, 4.22]]}, {"site": "Br1", "mean": -1.07, "tensor": [[-0.84, 0, -0.58], [0, -1.3, 0], [-0.55, 0, -1.06]]}, {"site": "Br2", "mean": -1.08, "tensor": [[-1.93, 0.63, 0.22], [0.58, -0.85, -0.12], [0.08, -0.07, -0.45]]}, {"site": "Br3", "mean": -1.03, "tensor": [[-0.7, 0.52, -0.22], [0.49, -1.58, 0.49], [-0.21, 0.54, -0.83]]}, {"site": "Br4", "mean": -1.0, "tensor": [[-0.49, -0.17, 0.25], [-0.19, -0.71, 0.59], [0.28, 0.53, -1.81]]}, {"site": "Br5", "mean": -1.12, "tensor": [[-1.37, -0.37, -0.26], [-0.37, -0.65, 0.24], [-0.16, 0.28, -1.34]]}], "infrared_active_frequencies_cm-1": [29, 33, 37, 44, 48, 49, 57, 58, 63, 63, 64, 69, 75, 82, 85, 87, 88, 95, 104, 104, 110, 128, 130, 153, 161, 164, 194, 213, 217, 221, 225, 230, 244], "permittivity_that_each_adds": [0.16, 0.07, 0.03, 0.07, 0.39, 0.3, 0.02, 0.01, 0.0, 0.06, 0.01, 0.01, 0.0, 0.0, 0.0, 0.05, 0.06, 0.18, 0.06, 0.04, 0.0, 0.0, 0.01, 0.14, 0.03, 0.25, 0.0, 0.06, 0.14, 0.23, 0.0, 0.18, 0.0], "other_optical_frequencies_cm-1": [29, 30, 32, 35, 39, 41, 48, 50, 51, 56, 57, 61, 63, 69, 70, 81, 84, 86, 88, 88, 100, 104, 104, 110, 130, 130, 159, 162, 167, 194, 214, 219, 223, 229, 238, 241], "highest_polar_longitudinal_frequency_cm-1": 251}, "structure": {"cell": {"a": 9.946, "b": 6.662, "c": 12.976, "beta": 112.69}, "sites": [["Cs", "2e", 0, 0.0915, 0.25], ["Hf", "4g", 0.3244, 0.2477, 0.6314], ["Br", "2f", 0.5, 0.4505, 0.25], ["Br", "4g", 0.1058, 0.4015, 0.6535], ["Br", "4g", 0.2039, 0.0823, 0.0536], ["Br", "4g", 0.2961, 0.4075, 0.4506], ["Br", "4g", 0.4112, 0.0909, 0.8439]], "relaxed_in": "r²SCAN+rVV10", "starting_structure": "a calculated one from the Materials Project"}, "ground_state": {"method": "r²SCAN+rVV10", "program": "dft", "energy_above_hull_meV_per_atom": 0, "magnetic_order": "none"}, "notes_on_the_results": {"notes": ["Of the 2.57 that the ions add to the mean permittivity, 0.39 comes from the vibration at 48 cm⁻¹ (kinetic energy 73% Cs and 23% Br), 0.30 from that at 49 cm⁻¹ (74% Cs and 21% Br) and 0.25 from that at 164 cm⁻¹ (75% Br and 24% Hf). The lowest vibration that adds 0.1 or more is at 29 cm⁻¹ (68% Br and 24% Hf), and adds 0.16. The polar vibrations' mean frequency, weighted by what each adds and taken over inverse squares, is 60 cm⁻¹.", "The lowest optical vibration's kinetic energy is 52% Br, 32% Hf and 16% Cs, and the highest one's 69% Br and 31% Hf.", "The structure's symmetry forbids piezoelectricity."]}, "run_times": {"this_property": ["r²SCAN+rVV10 finite-difference Γ-point phonons with their ground state (24 atoms, 12 k-points): 2.8 min on 16 vCPUs (AMD EPYC).", "r²SCAN DFPT permittivity and Born charges with their ground state (24 atoms, 12 k-points, further k-points of its own for the field's response): 41 s on 16 vCPUs (AMD EPYC).", "Together these used 55 vCPU-minutes."]}}